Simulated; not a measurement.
{"formula": "SrMnTi(PO4)3", "space_group": "Cc", "property": "electronic permittivity and Born charges", "method": {"name": "HSE06 perturbation theory, with the ions held, on the structure from r²SCAN+U (U = 1.7 eV on Mn and 1.4 eV on Ti), in its magnetic order", "program": "dft", "known_error": "In our tests of HSE06 on 15 magnetic insulators, beside four in which it gave no value or didn't finish, the electronic permittivity was typically 6% from the measured one, and no crystal's mean error was much over 10%, except in two compounds of Eu, whose values were 20 and 51% too high."}, "notes": ["The indices and the reflectance, at normal incidence, hold well below the gap and above the vibrations, and the polarisability is by Clausius and Mossotti's relation. A single permittivity is a mean over directions, and the single index and the reflectance follow from the mean electronic permittivity. The principal indices are listed lowest first, and the birefringence is their spread.", "Tensors have x along a and y in the plane of a and b, and a Born tensor is that of the atom at its site's listed position, with a row for each direction of the field. An element's sites are numbered in the structure's order.", "The structure's stability wasn't tested in HSE06.", "The remaining notes are on the crystal's structure and ground state.", "In our tests on oxides, the gap in r²SCAN with a U missed measured ones by 0.5 eV on average, and was about as often too wide as too narrow.", "r²SCAN+U can choose the wrong magnetic order, or give one to a crystal that really has none.", "With a U, an order of the d orbitals can distort a crystal far more than it really does."], "caution": "Some of these results are doubtful; see the notes after them.", "structure": {"cell": {"a": 14.867, "b": 8.398, "c": 9.18, "beta": 124.82}, "sites": [["Sr", "4a", 0, 0.2334, 0], ["Mn", "4a", 0.1446, 0.2468, 0.4444], ["Ti", "4a", 0.3552, 0.252, 0.0457], ["P", "4a", 0.1045, 0.1011, 0.7425], ["P", "4a", 0.2488, 0.4642, 0.2337], ["P", "4a", 0.3941, 0.1044, 0.7477], ["O", "4a", 0.0102, 0.1908, 0.7318], ["O", "4a", 0.0926, 0.1016, 0.5683], ["O", "4a", 0.099, 0.0743, 0.2819], ["O", "4a", 0.1685, 0.4302, 0.576], ["O", "4a", 0.18, 0.3467, 0.2548], ["O", "4a", 0.2099, 0.1791, 0.8981], ["O", "4a", 0.2953, 0.1836, 0.5873], ["O", "4a", 0.3267, 0.4392, 0.9067], ["O", "4a", 0.3279, 0.376, 0.2028], ["O", "4a", 0.391, 0.0781, 0.2242], ["O", "4a", 0.4012, 0.1311, 0.921], ["O", "4a", 0.4947, 0.172, 0.7621]], "relaxed_in": "r²SCAN+U (U = 1.7 eV on Mn and 1.4 eV on Ti)", "starting_structure": "a guess, made by putting other elements into a known structure and scaling its cell"}, "values": {"electronic_permittivity": 3.2, "refractive_index": 1.79, "principal_refractive_indices": [1.761, 1.787, 1.816], "birefringence": 0.055, "reflectance_below_the_gap": 0.08, "electronic_polarisability_Å3_per_formula_unit": 23.7, "electronic_permittivity_tensor": [[3.12, 0, 0.06], [0, 3.19, 0], [0.06, 0, 3.28]], "born_charges_e": [{"site": "Sr", "mean": 2.63, "tensor": [[2.27, -0.01, 0.02], [0.15, 2.43, 0.09], [-0.04, -0.1, 3.18]]}, {"site": "Mn", "mean": 3.71, "tensor": [[3.47, -0.22, 0.32], [-0.11, 3.74, 0.3], [0.21, 0.27, 3.91]]}, {"site": "Ti", "mean": 5.85, "tensor": [[5.77, -0.05, 0.08], [0.25, 5.65, 0.22], [-0.12, 0.01, 6.14]]}, {"site": "P1", "mean": 4.32, "tensor": [[4.62, 0.16, 0.65], [0.21, 4.47, 0.26], [0.94, -0.57, 3.86]]}, {"site": "P2", "mean": 4.3, "tensor": [[4.02, -0.26, -0.3], [-0.68, 4.61, 0.27], [-0.21, 0.39, 4.27]]}, {"site": "P3", "mean": 4.37, "tensor": [[4.55, -0.42, -0.33], [-0.15, 4.49, 0.46], [0.26, 0.77, 4.05]]}, {"site": "O1", "mean": -2.29, "tensor": [[-3.24, 0.93, -0.82], [0.88, -1.51, 0.32], [-1.08, 0.52, -2.11]]}, {"site": "O2", "mean": -1.76, "tensor": [[-1.78, -0.33, 0.58], [-0.39, -1.49, 0.24], [0.56, 0.26, -1.99]]}, {"site": "O3", "mean": -2.11, "tensor": [[-1.11, 0.43, 0.12], [0.33, -3.44, -0.68], [0.06, -0.99, -1.79]]}, {"site": "O4", "mean": -1.88, "tensor": [[-1.04, -0.06, -0.07], [-0.26, -2.38, -1.24], [-0.18, -1.09, -2.22]]}, {"site": "O5", "mean": -1.91, "tensor": [[-2.19, -0.82, 0.2], [-0.88, -1.92, 0.12], [0.33, 0.18, -1.61]]}, {"site": "O6", "mean": -2.27, "tensor": [[-2.72, -0.95, -1.71], [-0.91, -1.57, -0.98], [-1.48, -0.78, -2.53]]}, {"site": "O7", "mean": -1.88, "tensor": [[-1.99, 0.62, -1.0], [0.4, -1.38, 0.57], [-0.91, 0.63, -2.27]]}, {"site": "O8", "mean": -2.22, "tensor": [[-1.11, -0.35, 0.21], [-0.18, -2.84, 1.57], [0.01, 1.63, -2.72]]}, {"site": "O9", "mean": -2.32, "tensor": [[-2.82, 1.24, 0.77], [1.51, -2.16, -0.68], [0.94, -0.68, -1.99]]}, {"site": "O10", "mean": -2.28, "tensor": [[-1.2, -0.5, 0.23], [-0.41, -3.62, 0.93], [0.19, 1.11, -2.01]]}, {"site": "O11", "mean": -2.2, "tensor": [[-2.46, 0.88, 1.43], [0.89, -1.67, -0.9], [1.24, -0.77, -2.46]]}, {"site": "O12", "mean": -2.05, "tensor": [[-3.04, -0.82, -0.38], [-0.72, -1.4, -0.28], [-0.7, -0.46, -1.7]]}]}, "ground_state": {"method": "r²SCAN+U", "program": "dft", "energy_above_hull_meV_per_atom": 21, "magnetic_order": "ferromagnetic"}, "notes_on_the_results": {"notes": ["Where the gap without exact exchange is narrow or closed, as it is here, HSE06's electronic permittivity can be far off.", "The remaining notes are on the crystal's structure and ground state.", "The crystal's relaxation began in space group R3c with 36 atoms in the primitive cell, and didn't keep that symmetry.", "The gap depends on the magnetic order: on the k-points of the final runs in r²SCAN+U, an order with opposed spins at +3.5 meV per Mn has a gap about 0.4 eV wider than the given order's."]}, "run_times": {"this_property": ["HSE06 single point (36 atoms, 24 k-points, spin-polarised): 33 min on 16 vCPUs (Intel Xeon).", "HSE06 DFPT permittivity and Born charges with their ground state (36 atoms, 24 k-points, further k-points of its own for the field's response, spin-polarised): 31 min on 32 vCPUs (Intel Xeon).", "Together these used 25 vCPU-hours."]}}